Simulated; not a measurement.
{"formula": "Na2Ca3Si3O10", "space_group": "C2/c", "property": "Bader charges", "method": {"name": "r²SCAN, with Bader's analysis of the density", "program": "our DFT code", "known_error": "In our tests on over 100 crystals, our DFT code's and VASP's mean charges of an element differed by 0.01 e in the median, and by about 0.3 e at most, in perchlorates, where our DFT code's match a calculation with all the electrons."}, "notes": ["Sites are numbered by element in the order of the structure's list, and are given only where an element's atoms differ by 0.05 e or more.", "A Bader charge is not an oxidation state: in a salt it's usually smaller, and in an alloy it also counts how the atoms share the space.", "Our own script averages the atoms' charges, and gives any maximum of the density on a bond between two like atoms of a non-metal or metalloid to those atoms.", "The remaining notes are on the crystal's structure and ground state.", "The gap in r²SCAN is typically 20 to 30% too narrow, by our tests."], "structure": {"cell": {"a": 16.286, "b": 5.134, "c": 11.315, "beta": 93.16}, "sites": [["Na", "8f", 0.0441, 0.232, 0.9656], ["Ca", "4c", 0.25, 0.25, 0], ["Ca", "8f", 0.1519, 0.2363, 0.7074], ["Si", "4e", 0, 0.2042, 0.25], ["Si", "8f", 0.1512, 0.312, 0.3964], ["O", "8f", 0.043, 0.0366, 0.1507], ["O", "8f", 0.0677, 0.4146, 0.314], ["O", "8f", 0.1413, 0.4392, 0.5261], ["O", "8f", 0.1554, -0.0004, 0.3909], ["O", "8f", 0.227, 0.4635, 0.3375]], "relaxed_in": "r²SCAN", "starting_structure": "a measured one from the Crystallography Open Database"}, "values": {"mean_charges_e": {"Na": 0.88, "Ca": 1.63, "Si": 3.3, "O": -1.65}, "charges_of_unlike_sites_e": {"O1": -1.65, "O2": -1.71, "O3": -1.64, "O4": -1.64, "O5": -1.63}, "mean_basin_volumes_Å3": {"Na": 8.7, "Ca": 12.3, "Si": 2.8, "O": 17.3}}, "ground_state": {"method": "r²SCAN", "program": "our DFT code", "energy_above_hull_meV_per_atom": 0, "magnetic_order": "none"}, "run_times": {"this_property": ["Our DFT code, r²SCAN single point with Bader charges (36 atoms, 96 k-points): 24 s on 16 vCPUs (AMD EPYC)."]}}